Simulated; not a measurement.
{"fragment": "AlH(N(CH3)3)", "formula": "AlC3H10N", "face": "Al₃Ta(110)", "about": "Part of a network of reactions for the thermal atomic layer deposition of Al3Ta on itself. The slab was cut from the crystal at rev-vdW-DF2's lattice (a = 3.846, c = 8.550 Å), and is 8.1 Å thick, with its lowest 57% of atoms held and Al outermost. In rev-vdW-DF2 it had the lowest surface energy of 23 endings of 9 low-index faces that aren't polar, each in its smallest cell, at chemical potentials midway between those of the film's equilibria with its two neighbouring solids. In rev-vdW-DF2's tests of this slab with Cl, CO and an adatom, a finer k-mesh than the energies' moved an energy of adsorption by up to 0.01 eV (0.7%), a wider cell (where the site was the same) by 0.01 eV (0.6%), and more held layers by 0.04 eV (2.3%), where the percentages are of those energies' mean size.", "method": "Plane-wave PAW DFT. rev-vdW-DF2 made the structures and vibrations, from starts that learned potentials proposed, and r²SCAN+rVV10, optB88-vdW and RPBE are single points on those structures. optB88-vdW is close kin to rev-vdW-DF2, so their agreement shows little, and RPBE has no dispersion, so it binds large fragments too weakly. A star marks what is adsorbed. Each fragment is alone in its cell on a clean face, where a film that grows is crowded and rough. Energies are electronic, with no zero-point energy unless they say so. The slab is Al66Ta18, with its lowest 48 atoms held, in a cell of 1.40 nm² by 27.5 Å, with a dipole correction. Its k-mesh is 2×2 shifted for structures and 3×3 for energies, which are extrapolated from a Gaussian smearing of 0.2 eV. Each energy had a search for lower electronic states. rev-vdW-DF2's also tested for a magnet, and the other methods have spin only where it found one. Free molecules and solids were relaxed in rev-vdW-DF2 too, in cells and meshes of their own, and each method has one cutoff for them and the slab. Atoms count as bonded within 1.22 times the sum of their covalent radii plus 0.1 Å, and hollows of different stacking aren't told apart. Wavenumbers are with the slab held still, so by the reduced mass the stretch of a bond to one of its atoms is too low, by up to about half where that atom is much the lighter.", "search": "The learned potential PET-MAD relaxed 112 starts, which were made by docking it at random sites. It then tried 96 changes to the lowest. Another learned potential relaxed 144 more starts. DFT relaxed 5 of the proposed structures.", "known_errors": ["Against 9 binding energies of H, O and small molecules on Ru, Rh and Ir, derived from measurements, the mean absolute error was 0.33 eV (29% of the mean size) in rev-vdW-DF2, 0.49 (43%) in r²SCAN+rVV10, 0.33 (29%) in optB88-vdW and 0.29 (25%) in RPBE. In rev-vdW-DF2, all of them were too strong. RPBE's error is mostly that of NH₃ and two alkanes, which it binds too weakly or not at all. In rev-vdW-DF2, 7 differences between them of over 0.2 eV (0.61 on average) were 25% off, and 100% had the right sign. So rev-vdW-DF2 missed our pass mark (0.2 eV and 25%, with differences under 50% off and 85% right in sign). Trends between faces are barely tested. No measured case had a halogen, a precursor or a large ligand, or was on Mo or a compound.", "In all 26 whole reactions that were checked against tabulated enthalpies (of metal halides, carbonyls and RuO₄), all four methods put the way from the gaseous precursor to the film too far uphill, by a mean 1.6 to 1.9 eV a molecule (47% to 57% of the mean size). Their spread doesn't show this error, and how it's shared among the steps is unknown.", "A random 75 early fragments were searched again, about three times as hard and from another seed. In rev-vdW-DF2 that found a state over 0.1 eV lower (3% of a mean formation energy) in 6 of them, by at most 0.8 eV. The larger ones among them had had about 50 to 65 starts on PET-MAD, where later ones have 112."], "first_starts_that_became_something_else_on_PET-MAD": {"Al(N(CH3)3)* + H*": 3}, "formation_energy_eV": {"reaction": "Al(solid) + 3 CH4(g) + NH3(g) → AlH(N(CH3)3)* + 2.5 H2(g)", "rev-vdW-DF2": 1.85, "r²SCAN+rVV10": 2.06, "optB88-vdW": 1.75, "RPBE": 3.23, "range": "1.48 eV, 67% of their mean size (0.31 eV without RPBE)", "signs": "agree"}, "in_rev-vdW-DF2": {"bonded": "Al to 4 Al and 1 Ta; H to 1 Al", "bonds_to_the_slab_Å": {"Al1–Al(s)": [2.57, 2.67, 3.16, 3.17], "Al1–Ta(s)": [2.7], "H15–Al(s)": [1.9]}, "own_bonds_Å": {"Al1–N6": 2.1, "C2–N6": 1.49, "N6–C7": 1.48, "N6–C11": 1.49, "Al1–H15": 1.74}, "bader_charge_e": -0.09, "bader_charges_e": {"Al1": 0.84, "C2": 0.28, "N6": -1.13, "C7": 0.27, "C11": 0.28}, "work_function_eV": {"clean": 4.01, "with_it": 2.96}, "d_band_centre_of_the_bonded_atoms_when_clean_eV": 0.47, "largest_move_of_a_slab_atom_Å": 0.29, "wavenumbers_cm-1": "41 54 65 115 136 183 228 248 282 298 309 334 412 413 488 536 795 912 975 980 1030 1077 1078 1206 1220 1227 1308 1383 1385 1419 1420 1425 1429 1447 1448 1457 2913 2916 2922 2986 2989 3011 3016 3041 3043", "poses_and_their_eV_above_it_on_the_structures_mesh": [["Al to 4 Al and 1 Ta; H to 1 Al", 0.0], ["Al to 3 Al and 1 Ta; H to 1 Al", 0.0]], "structure_Å": "Al1 0.00 0.00 1.30; C2 -1.24 1.55 3.54; H3 -1.70 1.59 4.54; H4 -1.91 2.03 2.81; H5 -0.28 2.08 3.55; N6 -1.02 0.13 3.14; C7 -2.32 -0.56 3.09; H8 -2.97 -0.09 2.34; H9 -2.17 -1.62 2.82; H10 -2.82 -0.51 4.08; C11 -0.15 -0.52 4.15; H12 0.82 -0.01 4.19; H13 0.02 -1.57 3.86; H14 -0.63 -0.48 5.15; H15 1.00 1.35 1.75; Ta(s) -0.66 0.11 -1.31; Al(s) 2.07 0.06 -1.09; Al(s) 0.80 -2.20 0.24; Al(s) -1.96 -2.07 -0.05; Al(s) 0.78 2.24 0.08"}, "run_times": ["a search for a fragment's poses with the learned potential PET-MAD (99 atoms): 720 s on 16 vCPUs (AMD EPYC).", "relaxations with a learned potential, and not DFT (99 atoms): 29 s on one shared H100.", "rev-vdW-DF2 relaxation of a slab, 6 runs (84 to 99 atoms): 35 to 421 s each on 16 vCPUs (AMD EPYC, Intel Xeon).", "rev-vdW-DF2 single point on a slab, with a search for lower electronic states, 3 runs (84 to 99 atoms): 17 to 378 s each on 16 vCPUs (AMD EPYC, Intel Xeon).", "r²SCAN+rVV10 single point on a slab, with a search for lower electronic states, 2 runs (84 to 99 atoms): 101 to 249 s each on 16 vCPUs (AMD EPYC, Intel Xeon).", "optB88-vdW single point on a slab, with a search for lower electronic states, 2 runs (84 to 99 atoms): 38 to 67 s each on 16 vCPUs (AMD EPYC).", "RPBE single point on a slab, with a search for lower electronic states, 2 runs (84 to 99 atoms): 43 to 70 s each on 16 vCPUs (AMD EPYC, Intel Xeon).", "rev-vdW-DF2 force constants of an adsorbate by finite differences in the DFT code, 3 runs (99 atoms): 415 to 1,314 s each on 16 vCPUs (AMD EPYC, Intel Xeon)."]}